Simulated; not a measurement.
{"title": "CH₃Cl breaking its C–Cl bond, on bare Cu₂O(111)", "sort": "an etchant's dissociation", "process": "chemical etching, by neutral molecules or atoms in a vacuum, with no ions, light or solvent", "equation": "the surface + CH₃Cl(g) → CH₃ (on 1 Cu) + Cl (on 1 Cu), with the surface's Cu78–Cu90 and Cu80–Cu84 formed, and Cu61–Cu80, Cu80–Cu81 and Cu80–Cu90 parted", "notation": "A star marks an atom that is bound to the rest of the solid, a dot a dangling bond, and (g) one molecule or atom in the gas.", "surface": "bare Cu₂O(111).", "molecules": ["CH₃Cl, chloromethane"], "series": [{"series": "A molecule breaks one of its bonds on a bare surface (the surface: bare Cu₂O(111))", "what_changes": "the etchant", "here": "CH₃Cl"}, {"series": "A molecule breaks one of its bonds on a bare surface (the etchant: CH₃Cl)", "what_changes": "the surface and its site", "here": "bare Cu₂O(111)"}], "method": {"slab": "The slab was cut from the bulk crystal, with 4 trilayers, of which the lowest 2 are held. Its back is bare and relaxed. For this record DFT relaxed all but the 48 held atoms of the slab's 96 (Cu₆₄O₃₂), in a periodic cell of 11.96 by 11.96 Å at 120° (1.24 nm²) that is 25 Å high. The cell's sides and the held atoms' places were set beforehand, with our DFT code, another plane-wave PAW code.", "dft": "Plane-wave PAW DFT in VASP 6.6.1, with a cutoff of 500 eV, the Γ point alone, Gaussian smearing of 0.01 eV and a dipole correction. Each gas is one molecule in a box, at the same cutoff. The PAW datasets are VASP's C_GW_new, Cl_h, Cu_GW, H_GW and O_GW_new, whose projectors are applied in real space on slabs. Structures were converged on r²SCAN+rVV10's own forces, to 0.03 eV/Å unless a doubt says otherwise, by our optimiser, in which a learned potential only chooses the next point. Each energy is then a single point from a fresh start, with its total moment held at a whole number. Where a closed shell on a slab had orbitals that polarise easily, or a narrow gap, a start with opposed moments was tried too, and a triplet if that won, if the gap was narrow or, in r²SCAN+rVV10, if one atom had filled and empty levels close together. A molecule with a small gap was tried at other total moments. Other methods began from r²SCAN+rVV10's moments, and on a slab kept an open shell's total. The lowest state is given, and that search can miss a lower one. The values in HSE06-D3(BJ), rev-vdW-DF2 and RPBE are such single points on r²SCAN+rVV10's structures, and not those methods' own minima or saddles. RPBE has no dispersion term, so can put a state that dispersion binds, as it does a large adsorbed molecule, far too high. Short launches in RPBE start each run, seed its spins, and print the charges of r²SCAN+rVV10's orbitals, which they then hold still. Their energies and forces, of which VASP can warn, aren't used. HSE06's exact exchange is on VASP's coarser grid (PRECFOCK = Fast), which by an estimate puts about 1% of such cases off by 0.02 to 0.05 eV, or over 10% of a small value.", "search": "Paths were searched with the potential PET-MAD (PET-MAD-S 1.6, learned from r²SCAN without spin), with D3(BJ) added. From 2 choices of reacting atoms it relaxed 111 poses with the bonds half made, tried to climb from 9 of them to saddles, and drove the bonds from 10 other starts, and found 16 paths, repeats included. 5 of the lowest paths were then tried in DFT. The record gives one that runs downhill from the gas if there is one, and otherwise the lowest, preferring those without side reactions. Each saddle has a negative curvature in DFT, and was followed down on both sides. A lower path, or another reaction altogether, may exist. Any barrier between the gas and the path's start wasn't searched for in DFT. Beside those counts, a second search from 24 new starts, with another learned potential, offered DFT two further paths. The lowest product was sought from poses of the whole gas, and then by 133 relaxations in another learned potential, with the fragments set down at random sites or as in like cases' products. DFT relaxed 4 of the forms that those searches gave. The times that are listed leave out those searches' runs on the potentials.", "zero_point_terms": "They are harmonic, from the vibrations of 12 atoms at and around the reacting bonds, with all the others held. DFT's are from central differences of 0.03 Å, which soften the turning of an X–H, so that a free H₂'s or HF's reads up to about 200i cm⁻¹. "}, "known_errors": ["This sort of step hasn't been checked against measurements. Where 17 saddles from the same search were set against experiments, mostly for small molecules on silicon and metals, r²SCAN+rVV10's energy from the gas was off by 0.38 eV on average (70% of their mean size), and too low in 16. These checks, and any counts of repeated searches, are from calculations in our DFT code, another code. The quickest 26 of 28 steps that were searched afresh in both codes had the same sort of outcome, though in one a search found only a part of the path. Their r²SCAN+rVV10 barriers and other energies differed by a mean 0.018 eV (under 2%), and by at most 0.05 eV but for two reaction energies (0.13 and 0.28 eV), whose searches probably found different products. The other 2 weren't compared.", "In a random 44 steps with a whole barrier, a harder search from another seed moved that by a mean 0.04 eV (3%), and lowered no highest saddle by over 0.05 eV, but in two it found only a barrier 0.3 or 0.5 eV (5 or 48%) higher. Of eight with a partial or stray path, it lowered one by 1.05 eV (75% of those barriers' mean). Of 11 with no barrier, it gave a saddle in one. ", "Energies are electronic ones, extrapolated to no smearing, with no zero-point, thermal or entropy terms and no spin–orbit coupling. They hold for this slab and coverage, and the slab's size wasn't varied for this case.", "The usual search tries only some starts, at nearby pairs of sites, so for a dissociation it can miss a much easier route, such as an attack from another side or by a farther atom."], "doubts": ["Some of these results are doubtful; see the notes after them."], "reacting_bonds": {"mechanism_searched": "One C–Cl bond parts. The halves were drawn towards open atoms of the surface, but are free to end anywhere, or to part further.", "site_and_mechanism": "with Cl drawn to Cu and C to O", "bonds_to_break": ["Cl101–C97"], "pairs_that_the_search_drew_together": ["Cu77–Cl101", "O94–C97"]}, "outcome": "One saddle was found on the path.", "values": [{"quantity": "barrier, for a later part of the step", "definition": "The energy of the saddle less that of the path's start.", "eV": {"r²SCAN+rVV10": 1.0, "HSE06-D3(BJ)": 1.51, "rev-vdW-DF2": 1.19, "RPBE": 1.14}, "agreement": "The slab's 3 methods with dispersion span 0.51 eV, or 51% of r²SCAN+rVV10's value.", "zero_point_term_to_add_eV": {"r²SCAN+rVV10": -0.15}}, {"quantity": "saddle's energy from the gas, for a later part of the step", "definition": "The energy of the saddle less that of the reactants apart. It's negative where the saddle lies below the gas's level.", "eV": {"r²SCAN+rVV10": 0.04, "HSE06-D3(BJ)": 0.5, "rev-vdW-DF2": 0.32, "RPBE": 0.9}, "agreement": "The slab's 3 methods with dispersion agree on the sign, and span 0.46 eV. RPBE, without dispersion, has the same sign as r²SCAN+rVV10.", "zero_point_term_to_add_eV": {"r²SCAN+rVV10": -0.13}}, {"quantity": "reverse barrier, for a part of the step", "definition": "The energy of the saddle less that of the path's end.", "eV": {"r²SCAN+rVV10": 1.84, "HSE06-D3(BJ)": 1.55, "rev-vdW-DF2": 1.78, "RPBE": 1.67}, "agreement": "The slab's 3 methods with dispersion span 0.29 eV, or 16% of r²SCAN+rVV10's value.", "zero_point_term_to_add_eV": {"r²SCAN+rVV10": -0.08}}, {"quantity": "adsorption energy", "definition": "The energy of the path's start less that of the reactants apart. It's negative where the gas binds, before it reacts. Only places near the reacting sites were searched.", "eV": {"r²SCAN+rVV10": -0.96, "HSE06-D3(BJ)": -1.01, "rev-vdW-DF2": -0.87, "RPBE": -0.24}, "agreement": "The slab's 3 methods with dispersion agree on the sign, and span 0.14 eV, or 15% of r²SCAN+rVV10's value. RPBE, without dispersion, has the same sign as r²SCAN+rVV10.", "zero_point_term_to_add_eV": {"r²SCAN+rVV10": 0.02}}, {"quantity": "reaction energy", "definition": "The energy of the path's end less that of the reactants apart. It's negative where the step releases energy. The product is the minimum in which this path ends, and may not be the lowest.", "eV": {"r²SCAN+rVV10": -1.8, "HSE06-D3(BJ)": -1.06, "rev-vdW-DF2": -1.46, "RPBE": -0.77}, "agreement": "The slab's 3 methods with dispersion agree on the sign, and span 0.74 eV, or 41% of r²SCAN+rVV10's value. RPBE, without dispersion, has the same sign as r²SCAN+rVV10.", "zero_point_term_to_add_eV": {"r²SCAN+rVV10": -0.05}}], "notes": ["A separate search over sites and conformers found no product of this equation alone that lies more than 0.05 eV below this path's.", "In rev-vdW-DF2 the atoms' moments differ much from r²SCAN+rVV10's in the path's end.", "HSE06-D3(BJ)'s values, and any that build on them, are less sure for the saddle and the path's end, where r²SCAN+rVV10's gap is under 0.3 eV, since exact exchange on so few k-points can open a false gap."], "states": {"about": "All of these are r²SCAN+rVV10's, unless a key names another method. An atom's number is its place in the cell, and a bonded neighbour is any atom within about 1.3 times the sum of the covalent radii, which at a saddle can be a mere contact. Energies count from the surface before the step, with any arriving gas far away. An imaginary wavenumber is from DFT's curvature along a direction that the optimiser's model gave, so its size is roughly a lower limit. Stiff vibrations are the harmonic ones above 1300 cm⁻¹, of the atoms around the reacting bonds alone. An atom's moment is that within its Voronoi cell. A slab's gap and edges are those of the whole thin slab at its k-points, surface states and underside included, so they aren't the material's own. Where a molecule has no bound empty level, its LUMO is a state of its box. The dipole is the whole cell's, and is positive where its positive end is on top. Bader's charges are from VASP's smooth valence density, in basins that critic2 found, and in tests lay up to 0.23 e from those of our DFT code (about 6% of Si's, and 10% of H's). ", "in_order": [{"state": "the surface before the step", "is": "a minimum", "bonded_neighbours_Å": {"Cu77": "O69 1.91, Cu86 2.38, Cu58 2.46, Cu84 2.51, Cu89 2.66, Cu64 2.76", "O94": "Cu86 1.80, Cu82 1.80, Cu89 1.80"}, "bader_charges_e": {"Cu77": 0.31, "O94": -1.04}, "gap_eV": {"r²SCAN+rVV10": 0.88, "HSE06-D3(BJ)": 2.05}, "band_edges_from_the_vacuum_eV": {"r²SCAN+rVV10": {"highest_filled": -5.2, "lowest_empty": -4.31}, "HSE06-D3(BJ)": {"highest_filled": -5.84, "lowest_empty": -3.79}}, "dipole_e_Å": 0.02}, {"state": "the arriving gas", "is": "a molecule of CH₃Cl", "lengths_Å": {"Cl101–C97": 1.78}, "stiff_vibrations_per_cm": [1367, 1470, 1471, 3061, 3165, 3166], "bonded_neighbours_Å": {"C97": "H98 1.09, H99 1.09, H100 1.09, Cl101 1.78", "Cl101": "C97 1.78"}, "bader_charges_e": {"C97": 0.17, "Cl101": -0.28}, "homo_lumo_gap_eV": {"r²SCAN+rVV10": 7.01, "HSE06-D3(BJ)": 7.53}}, {"state": "the path's start", "is": "a minimum", "energy_eV": -0.96, "lengths_Å": {"Cl101–C97": 1.81, "Cu77–Cl101": 2.18, "O94–C97": 3.82}, "stiff_vibrations_per_cm": [1347, 1447, 1456, 3039, 3156, 3175], "bonded_neighbours_Å": {"Cu77": "O69 1.86, Cl101 2.18, Cu84 2.81, Cu86 2.81", "O94": "Cu82 1.80, Cu89 1.80, Cu86 1.81", "C97": "H98 1.09, H100 1.09, H99 1.09, Cl101 1.81", "Cl101": "C97 1.81, Cu77 2.18"}, "bader_charges_e": {"Cu77": 0.5, "O94": -1.06, "C97": -0.02, "Cl101": -0.26, "sum over the atoms from the gas": 0.08}, "gap_eV": {"r²SCAN+rVV10": 0.88, "HSE06-D3(BJ)": 2.03}, "dipole_e_Å": 0.62, "other_bonds_since_the_reactants": "Cu78–Cu90 and Cu80–Cu88 formed, and Cu58–Cu77, Cu77–Cu89 and Cu78–Cu92 parted"}, {"state": "the saddle", "is": "a saddle", "energy_eV": 0.04, "lengths_Å": {"Cl101–C97": 2.8, "Cu77–Cl101": 2.1, "O94–C97": 4.42}, "stiff_vibrations_per_cm": [1391, 1396, 3085, 3270, 3281], "bonded_neighbours_Å": {"Cu77": "O69 1.85, Cl101 2.10, Cu64 2.80, Cu85 2.81, Cu86 2.83", "O94": "Cu82 1.79, Cu89 1.80, Cu86 1.81", "C97": "H98 1.08, H99 1.08, H100 1.08", "Cl101": "Cu77 2.10, Cu84 2.64"}, "bader_charges_e": {"Cu77": 0.5, "O94": -1.05, "C97": -0.08, "Cl101": -0.51, "sum over the atoms from the gas": -0.4}, "moments_muB": {"cell": 0.0, "C97": 0.59, "Cu84": -0.23}, "gap_eV": {"r²SCAN+rVV10": 0.17, "HSE06-D3(BJ)": 0.75}, "dipole_e_Å": 0.05, "other_bonds_since_the_reactants": "Cu77–Cu85, Cu78–Cu90, Cu80–Cu88 and Cu84–Cl101 formed, and Cu78–Cu92 parted"}, {"state": "the path's end", "is": "a minimum", "energy_eV": -1.8, "lengths_Å": {"Cl101–C97": 4.88, "Cu77–Cl101": 2.09, "O94–C97": 6.89}, "stiff_vibrations_per_cm": [1398, 1414, 2979, 3078, 3096], "bonded_neighbours_Å": {"Cu77": "O69 1.85, Cl101 2.09, Cu86 2.69, Cu85 2.79", "O94": "Cu82 1.79, Cu89 1.80, Cu86 1.81", "C97": "H98 1.09, H99 1.09, H100 1.10, Cu80 1.90", "Cl101": "Cu77 2.09"}, "bader_charges_e": {"Cu77": 0.53, "O94": -1.05, "C97": -0.21, "Cl101": -0.56, "sum over the atoms from the gas": -0.78}, "moments_muB": {"cell": 0.0, "Cu80": 0.19, "Cu86": -0.12, "Cu84": 0.11}, "gap_eV": {"r²SCAN+rVV10": 0.09, "HSE06-D3(BJ)": 0.5}, "dipole_e_Å": -0.29, "other_bonds_since_the_reactants": "Cu77–Cu85, Cu78–Cu90, Cu80–Cu84, Cu80–Cu92 and Cu80–C97 formed, and Cu61–Cu80, Cu78–Cu92, Cu80–Cu81 and Cu80–Cu90 parted"}]}, "structures": {"about": "Positions in Å of the reacting groups and the atoms that hold them, with the vacuum along +z. The minima and saddles are r²SCAN+rVV10's. The slab is periodic in its plane, so two bonded atoms may be printed a cell apart.", "the path's start": "Cu64 4.23 9.79 11.42; O69 5.70 10.67 12.14; Cu77 5.56 10.18 13.93; Cu80 8.02 15.08 13.67; Cu82 10.20 7.71 13.87; Cu84 4.12 7.78 13.82; Cu85 4.07 12.60 14.07; Cu86 7.38 8.06 13.79; Cu89 8.78 10.46 13.80; O94 8.90 8.79 14.47; C97 6.71 10.80 16.87; H98 6.64 10.59 17.93; H99 7.64 10.44 16.44; H100 6.53 11.85 16.65; Cl101 5.37 9.87 16.08", "the saddle": "Cu64 4.23 9.81 11.38; O69 5.70 10.72 12.05; Cu77 5.56 10.19 13.82; Cu80 7.94 15.06 13.68; Cu82 10.17 7.67 13.82; Cu84 4.15 7.78 14.00; Cu85 4.03 12.53 14.10; Cu86 7.35 8.00 13.76; Cu89 8.74 10.47 13.77; O94 8.87 8.77 14.36; C97 6.70 11.23 17.31; H98 6.33 10.82 18.24; H99 7.62 10.86 16.90; H100 6.21 12.10 16.87; Cl101 5.26 9.41 15.74", "the path's end": "Cu64 4.24 9.79 11.38; O69 5.70 10.69 12.06; Cu77 5.68 10.26 13.86; Cu80 9.09 15.70 13.98; Cu82 10.22 7.76 13.77; Cu84 4.09 7.71 14.11; Cu85 4.11 12.56 14.05; Cu86 7.31 8.13 13.77; Cu89 8.85 10.59 13.75; O94 8.89 8.86 14.24; C97 9.27 15.54 15.86; H98 9.73 14.60 16.15; H99 9.85 16.37 16.29; H100 8.25 15.59 16.26; Cl101 5.52 9.52 15.80"}, "notes_on_the_results": {"doubts": ["This is the stoichiometric face, whose singly bonded Cu have sunk sideways, 1.6 Å from their sites, and move easily. A face without them may be more stable, and wasn't tried.", "By the path's start, Cu78–Cu90 and Cu80–Cu88 formed, and Cu78–Cu92 parted too. The search didn't ask for that, and the energies include it.", "By the path's start Cu77 has already moved by over 1 Å, with Cu78–Cu90 and Cu80–Cu88 formed. No saddle was located for that, and one may lie higher."]}, "run_times": ["search for the step's paths with the learned potential PET-MAD and D3(BJ) (101 atoms): 2,284 s on 16 vCPUs (AMD EPYC).", "starts for a second search with the learned potential PET-MAD and D3(BJ) (101 atoms): 347 s on 8 vCPUs (AMD EPYC).", "searches for saddles and their ends with a learned potential, and not DFT (101 atoms): 157 s on one shared H100.", "single points on a second search's paths with the learned potential PET-MAD and D3(BJ) (101 atoms): 113 s on 4 vCPUs (Intel Xeon).", "r²SCAN+rVV10 relaxation in VASP, with the learned potential PET-MAD choosing the steps, 8 runs (96 to 101 atoms): 808 to 2,905 s each on 32 vCPUs (AMD EPYC, Intel Xeon).", "r²SCAN+rVV10 single point in VASP, after a rough start in RPBE, 14 runs (96 to 101 atoms): 1,377 to 5,684 s each on 32 vCPUs (AMD EPYC, Intel Xeon).", "r²SCAN+rVV10 relaxation of a molecule in VASP, with the learned potential PET-MAD choosing the steps (5 atoms): 103 s on 8 vCPUs (AMD EPYC).", "r²SCAN+rVV10 single point of a molecule in VASP, after a rough start in RPBE (5 atoms): 135 s on 8 vCPUs (AMD EPYC).", "r²SCAN+rVV10 search for saddles and their ends in VASP, with the learned potential PET-MAD choosing the steps, 2 runs (101 atoms): 21,197 to 75,847 s each on 32 vCPUs (AMD EPYC, Intel Xeon).", "rev-vdW-DF2 single point of a molecule in VASP, after a rough start in RPBE (5 atoms): 41 s on 8 vCPUs (AMD EPYC).", "RPBE single point of a molecule in VASP, after a rough start in RPBE (5 atoms): 19 s on 8 vCPUs (AMD EPYC).", "HSE06-D3(BJ) single point of a molecule in VASP, after a rough start in RPBE (5 atoms): 31 s on 8 vCPUs (AMD EPYC).", "rev-vdW-DF2 single point in VASP, after a rough start in RPBE, 2 runs (96 to 101 atoms): 856 to 1,150 s each on 16 vCPUs (Intel Xeon).", "RPBE single point in VASP, after a rough start in RPBE, 2 runs (96 to 101 atoms): 627 to 707 s each on 16 vCPUs (Intel Xeon).", "HSE06-D3(BJ) single point in VASP, after a rough start in RPBE, 4 runs (96 to 101 atoms): 4,314 to 10,810 s each on 32 vCPUs (AMD EPYC).", "rev-vdW-DF2 single point in VASP, after a rough start in RPBE, 2 runs (101 atoms): 482 to 1,721 s each on 32 vCPUs (AMD EPYC).", "RPBE single point in VASP, after a rough start in RPBE, 2 runs (101 atoms): 429 to 899 s each on 32 vCPUs (AMD EPYC, Intel Xeon).", "r²SCAN+rVV10 force constants by finite differences in VASP, 4 runs (96 to 101 atoms): 3,886 to 15,626 s each on 32 vCPUs (AMD EPYC).", "r²SCAN+rVV10 force constants by finite differences in VASP (5 atoms): 600 s on 8 vCPUs (AMD EPYC)."]}